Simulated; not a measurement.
{"formula": "Pb2O(CO3)", "space_group": "P2_12_12_1", "property": "Seebeck coefficient against doping and temperature", "of": {"carriers": "holes"}, "method": {"name": "Boltzmann equation at a constant relaxation time, on r²SCAN's bands with spin–orbit coupling", "program": "The DFT code and BoltzTraP2 26.3.1", "known_error": "In our only tests with gaps over 1 eV in r²SCAN, on three oxides and TiCoSb, whose gaps reach 2.2 eV, it fell short of all 14 measured coefficients, typically by a third. Our checks add no k-points between the lines that a note describes, so a value can occasionally be off by several times what they show, above all where many bands cross near an edge, as in a supercell."}, "notes": ["Each mass is that of one parabolic band with as many holes and the same conductivity or Seebeck coefficient.", "The values without an axis are for grains of all orientations side by side.", "While one sign of carrier conducts, the coefficient depends on how the relaxation time changes with energy, and not on its length. The second set of values has scattering in proportion to the density of states, which in doped crystals missed measurements by more, nearly always falling short, and sometimes had the wrong sign.", "The highest power factor is sought among the dopings of 10¹⁷ to 10²¹ per cm³ that give the coefficient the carriers' own sign, and leave the Fermi level within 0.5 eV of the gap.", "Doping only moves the Fermi level in the static crystal's bands, which is crude at 10²¹ per cm³. Phonon drag and polarons are left out, and whether the crystal can be so doped or so heated isn't calculated.", "The remaining notes are on the crystal's structure and ground state.", "The gap in r²SCAN is typically 20 to 30% too narrow, by our tests.", "With spin–orbit coupling a gap in r²SCAN is usually too narrow, so it needn't be nearer the real one than the gap without."], "values": {"net_doping_per_cm3": [1e+18, 1e+19, 1e+20, 1e+21], "seebeck_coefficient_microvolt_per_K": {"300 K": [647, 449, 255, 90], "600 K": [729, 530, 333, 144], "900 K": [767, 569, 371, 175]}, "seebeck_coefficient_with_scattering_by_density_of_states_microvolt_per_K": {"300 K": [594, 396, 203, 37], "600 K": [676, 478, 281, 97], "900 K": [724, 526, 328, 137]}, "seebeck_coefficient_by_axis_microvolt_per_K": {"a": {"300 K": [667, 470, 276, 117], "600 K": [754, 556, 358, 167], "900 K": [787, 589, 390, 192]}, "b": {"300 K": [642, 444, 249, 84], "600 K": [726, 528, 331, 145], "900 K": [767, 568, 370, 176]}, "c": {"300 K": [637, 439, 244, 68], "600 K": [704, 506, 308, 113], "900 K": [742, 544, 345, 149]}}, "conductivity_over_relaxation_time_1e18_per_ohm_m_s": {"300 K": [0.0075, 0.074, 0.73, 5.9], "600 K": [0.0055, 0.055, 0.54, 4.5], "900 K": [0.0041, 0.041, 0.4, 3.5]}, "conductivity_over_relaxation_time_by_axis_1e18_per_ohm_m_s": {"a": {"300 K": [0.0065, 0.065, 0.65, 6.3], "600 K": [0.0058, 0.058, 0.58, 5.5], "900 K": [0.0049, 0.049, 0.48, 4.5]}, "b": {"300 K": [0.007, 0.07, 0.68, 5.2], "600 K": [0.005, 0.05, 0.49, 4.0], "900 K": [0.0037, 0.037, 0.37, 3.2]}, "c": {"300 K": [0.0088, 0.088, 0.85, 6.1], "600 K": [0.0056, 0.056, 0.54, 4.1], "900 K": [0.0037, 0.037, 0.36, 2.9]}}, "fermi_level_below_the_valence_band_top_eV": {"300 K": [-0.13, -0.07, -0.01, 0.09], "600 K": [-0.33, -0.21, -0.09, 0.06], "900 K": [-0.54, -0.37, -0.19, 0.01]}, "conductivity_mass_in_electron_masses": {"300 K": [3.8, 3.8, 3.9, 4.8], "600 K": [5.1, 5.2, 5.2, 6.2], "900 K": [6.9, 6.9, 7.0, 7.9]}, "seebeck_mass_in_electron_masses": {"300 K": [3.3, 3.3, 3.3, 3.2], "600 K": [3.1, 3.1, 3.1, 2.9], "900 K": [2.8, 2.8, 2.8, 2.6]}, "highest_power_factor_over_relaxation_time_1e10_W_per_m_K2_s": {"300 K": 6.0, "600 K": 10, "900 K": 11}, "doping_at_that_power_factor_per_cm3": {"300 K": 4e+20, "600 K": 6e+20, "900 K": 8e+20}, "seebeck_coefficient_at_that_power_factor_microvolt_per_K": {"300 K": 157, "600 K": 180, "900 K": 191}, "gap_of_these_bands_eV": 3.56}, "structure": {"cell": {"a": 5.154, "b": 9.412, "c": 9.29}, "sites": [["Pb", "4a", 0.0116, 0.0479, 0.0745], ["Pb", "4a", 0.0454, 0.2393, 0.6536], ["C", "4a", 0.0093, 0.5037, 0.1069], ["O", "4a", 0.0159, 0.4933, 0.9676], ["O", "4a", 0.0429, 0.8172, 0.0683], ["O", "4a", 0.2072, 0.9997, 0.3264], ["O", "4a", 0.2237, 0.517, 0.1768]], "relaxed_in": "r²SCAN", "starting_structure": "a measured one from the Crystallography Open Database"}, "ground_state": {"method": "r²SCAN", "program": "dft", "energy_above_hull_meV_per_atom": 0, "magnetic_order": "none"}, "notes_on_the_results": {"notes": ["The bands have a gap of 3.56 eV, against a gap of 3.88 eV without spin–orbit coupling.", "Within 0.3 eV of their top, the valence bands have maxima at Γ (one valley), at the zone-boundary point k = (0, 0.5, 0) (one valley, 0.10 eV lower) and at the zone-boundary point k = (0.5, 0, 0.5) (one valley, 0.19 eV lower). Here k is in the reciprocal axes of the conventional cell. Valleys with a barrier of under 15 meV between them count as one. Where two bands cross, the interpolation can make the crossing look like a valley.", "The sums count the calculated bands' states within 1.2 eV of the band edges, with BoltzTraP2's limit on the Fermi function's argument (fd._FD_XMAX) set to 60. For the second set, our script finds the mean squared velocity at each energy in bins of 0.005 meV, on up to eight randomly shifted k-meshes.", "BoltzTraP2 interpolated the bands from 505 k-points that symmetry leaves distinct, and misses further points near the edges by about 1 meV. The crystal's lattice planes lie up to 9.4 Å apart, so each k-point near a band edge was put on a line of 12 across the zone, at right angles to those planes. As a check, the sums were repeated with lines of half as many, and with a Fourier series that is smoother from one line to the next, each time with other random shifts. That changes the given tables of Seebeck coefficients and conductivities by 2% or less, with a coefficient's size taken as at least 86 μV/K and at most 500."]}, "run_times": {"this_property": ["r²SCAN+SOC single point with band energies, 4 runs (28 atoms, 24 k-points): from 49 s (bands at 4 k-points) to 2.0 min (bands at 137 k-points) on 16 vCPUs, summing to 5.2 min.", "r²SCAN+SOC single point with band energies, 2 runs (28 atoms, 24 k-points): 4.2 min (bands at 153 k-points) and 7.0 min (bands at 152 k-points) on 16 vCPUs (Intel Xeon).", "BoltzTraP2, band interpolation and Boltzmann transport, 3 runs (28 atoms, 48 bands): from 57 s to 65 s (both of those: 505 irreducible k-points) on 4 vCPUs (AMD EPYC), summing to 3.0 min.", "BoltzTraP2, band interpolation and search for valleys (28 atoms, 48 bands, 206 irreducible k-points): 11 s on 4 vCPUs (AMD EPYC).", "Together these used 4.6 vCPU-hours."]}}